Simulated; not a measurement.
{"formula": "Mg2HfRh4Sn", "space_group": "P4/mmm", "property": "band gap", "method": {"name": "HSE06, without phonons or spin–orbit coupling", "program": "dft", "known_error": "In our tests HSE06 closed several narrow gaps, of up to 0.3 eV, and an optical one of 0.75 eV. A zero can also be false where the real crystal has a lower symmetry."}, "structure": {"cell": {"a": 4.416, "c": 6.423}, "sites": [["Mg", "1a", 0, 0, 0], ["Mg", "1d", 0.5, 0.5, 0.5], ["Hf", "1b", 0, 0, 0.5], ["Rh", "4i", 0, 0.5, 0.2494], ["Sn", "1c", 0.5, 0.5, 0]], "relaxed_in": "r²SCAN", "starting_structure": "a calculated one from the Open Quantum Materials Database"}, "values": {"band_gap_eV": 0.0, "band_gap_with_spin_orbit_eV": null}, "ground_state": {"method": "r²SCAN", "program": "dft", "energy_above_hull_meV_per_atom": 0, "band_gap_eV": 0.0, "band_gap_with_spin_orbit_eV": 0.0, "magnetic_order": "none"}, "notes_on_the_results": {"notes": ["HSE06 with spin–orbit coupling wasn't run, since so plain a metal would have no gap with it either."]}, "run_times": {"this_property": ["HSE06 single point with band energies (8 atoms, 108 k-points, bands at 9 k-points): 76 s on 16 vCPUs (AMD EPYC)."]}}